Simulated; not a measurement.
{"formula": "Hf2GaGe3", "space_group": "Amm2", "property": "relaxed structure and formation energy", "method": {"name": "r²SCAN", "program": "dft", "known_error": "On alloys and other crystals with few anions or none in our tests, it missed measured formation enthalpies by 0.05 eV per atom and volumes by 1.5% on average. Its competing phases and elements may have used one too. Put on one zero, their energies agreed within 0.13 meV per atom in nine of ten, but about one magnetic run in fifty ended in another state."}, "notes": ["A learned potential took the relaxation's first steps, and DFT finished it. No distortion of lower symmetry was looked for, except any that an order of spins or orbitals brings, so the crystal may be unstable against one.", "The values with spin–orbit coupling rest on a further run, with no atom moved. All the others leave it out.", "The hull is built from a list of measured and predicted phases of these elements, in the same method. Most of those were relaxed by a learned potential and then loosely by DFT, which in a few left the potential's cell as it was.", "In our tests the cohesive energies of 22 transition metals missed by 0.4 eV per atom on average, and a compound carries its elements' errors in proportion.", "The states at the Fermi level are averaged over about 0.1 eV.", "A label such as Hf1 counts that element's sites, in the structure's order.", "The formation energy is relative to hcp Hf, α-Ga and diamond Ge.", "Our list of phases has no other structure of this formula, so none was compared."], "structure": {"cell": {"a": 3.756, "b": 3.786, "c": 14.878}, "sites": [["Hf", "2a", 0, 0, 0], ["Hf", "2b", 0.5, 0, 0.2046], ["Ga", "2a", 0, 0, 0.3519], ["Ge", "2a", 0, 0, 0.6639], ["Ge", "2b", 0.5, 0, 0.5394], ["Ge", "2b", 0.5, 0, 0.8526]], "relaxed_in": "r²SCAN", "before_relaxation": {"source": "a guess, made by putting other elements into another crystal's structure, and relaxing or resizing it with learned potentials", "space_group": "Amm2", "cell": {"a": 3.741, "b": 3.783, "c": 14.892}, "sites": [["Hf", "2a", 0, 0, 0], ["Hf", "2b", 0.5, 0, 0.2043], ["Ga", "2a", 0, 0, 0.3521], ["Ge", "2a", 0, 0, 0.6633], ["Ge", "2b", 0.5, 0, 0.5402], ["Ge", "2b", 0.5, 0, 0.8522]]}}, "values": {"formation_energy_eV_per_atom": -0.509, "energy_above_hull_meV_per_atom": 0, "cohesive_energy_eV_per_atom": 5.04, "band_gap_eV": 0.0, "states_at_fermi_level_per_eV_per_atom": 0.23, "unenhanced_sommerfeld_coefficient_mJ_per_K2_per_mol_of_atoms": 0.54, "density_g_per_cm3": 10.12, "volume_Å3_per_atom": 17.63, "magnetic_order": "none", "formation_energy_with_spin_orbit_eV_per_atom": -0.509, "band_gap_with_spin_orbit_eV": 0.0, "states_at_fermi_level_with_spin_orbit_per_eV_per_atom": 0.22, "dimensions_of_bonding": 3, "is_polar": true, "nearest_neighbours_Å": {"Ge–Ge": 2.64, "Ga–Ge": 2.67, "Hf–Ge": 2.73}, "neighbours": {"Hf1": "8 Ge (4 at 2.73, 2 at 2.89 and 2 at 3.09 Å), 2 Ga at 2.90 Å and 2 Hf at 3.58 Å", "Hf2": "8 Ge (4 at 2.73, 2 at 2.90 and 2 at 3.10 Å), 2 Ga at 2.89 Å and 2 Hf at 3.58 Å", "Ga": "4 Ge at 2.67 Å and 4 Hf (2 at 2.89 and 2 at 2.90 Å)", "Ge1": "2 Ge at 2.64 Å and 6 Hf (4 at 2.73 and 2 at 3.09 Å)", "Ge2": "2 Ge at 2.64 Å and 6 Hf (4 at 2.73 and 2 at 3.10 Å)", "Ge3": "4 Ga at 2.67 Å and 4 Hf (2 at 2.89 and 2 at 2.90 Å)"}, "shortest_distances_of_other_pairs_Å": {"Ga–Ga": 3.76}, "lowest_mixture_of_other_formulas": [{"formula": "Hf3GaGe5", "space_group": "Amm2", "share_of_atoms": 0.872, "formation_energy_eV_per_atom": -0.503, "structure_is_by_analogy": true}, {"formula": "HfGa3", "space_group": "I4/mmm", "share_of_atoms": 0.093, "formation_energy_eV_per_atom": -0.412, "structure_is_from": "the Materials Project"}, {"formula": "Hf5Ge4", "space_group": "Pnma", "share_of_atoms": 0.035, "formation_energy_eV_per_atom": -0.763, "structure_is_from": "the Materials Project"}], "energy_above_that_mixture_meV_per_atom": -5}, "notes_on_the_results": {"notes": ["The relaxed crystal is itself among the listed phases, one built by analogy with a form of Ti₂AlGe₃.", "No lower state came from starting with parallel spins."]}, "run_times": {"relaxation_and_ground_state": ["The learned potential PET-MAD, first guess at the structure, which DFT may not use (6 atoms): 14 s on 4 vCPUs (AMD EPYC).", "r²SCAN single point, 5 runs (6 atoms): from 14 s (100 k-points, spin-polarised) to 36 s (880 k-points) on 4 vCPUs (AMD EPYC), summing to 1.9 min.", "r²SCAN relaxation (6 atoms, 384 k-points, 5 steps): 29 s on 4 vCPUs (AMD EPYC).", "r²SCAN relaxation (6 atoms, 880 k-points, 5 steps): 23 s on 16 vCPUs (AMD EPYC).", "r²SCAN single point with band energies (6 atoms, 448 k-points, bands at 351 k-points): 21 s on 16 vCPUs (Intel Xeon).", "r²SCAN single point with density of states (6 atoms, 160 k-points, 1,280-point k-mesh for the density of states): 28 s on 4 vCPUs (AMD EPYC).", "r²SCAN+SOC single point with density of states (6 atoms, 160 k-points, 1,280-point k-mesh for the density of states): 36 s on 16 vCPUs (AMD EPYC).", "Together these used 34 vCPU-minutes."]}}